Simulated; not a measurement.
{"formula": "SrInP", "space_group": "P3m1", "property": "refractive index and optical absorption", "method": {"name": "r²SCAN+rVV10 by independent particles, moved to HSE06's gap, without excitons, local fields, phonons or spin–orbit coupling", "program": "dft", "known_error": "In our tests on 54 crystals with direct gaps over 1.2 eV, it missed the refractive index measured below the gap by 3% on average, while Abbe numbers were about a quarter too high, and absorption near the edge was often only half the measured."}, "caution": "Some of these results are doubtful; see the notes after them.", "structure": {"cell": {"a": 4.171, "c": 5.595}, "sites": [["Sr", "1a", 0, 0, 0], ["In", "1b", "1/3", "2/3", 0.4578], ["P", "1c", "2/3", "1/3", 0.6816]], "relaxed_in": "r²SCAN+rVV10", "starting_structure": "a calculated one from the Alexandria database"}, "values": {"refractive_index_at_long_wavelengths": 3.3, "electronic_permittivity": 10.9, "refractive_index_at_589_nm": 4.24, "refractive_index_at_589_nm_by_polarisation": {"across c": 4.26, "along c": 4.21}, "birefringence_at_long_wavelengths": 0.012, "birefringence_at_589_nm": 0.057, "abbe_number": null, "onset_of_direct_absorption_at_1_per_μm_eV": 1.2, "onset_above_band_gap_eV": 0.34, "onset_of_direct_absorption_at_10_per_μm_eV": 2.02, "direct_absorption_at_589_nm_per_μm": 12, "efficiency_of_an_ideal_solar_cell_0.5_μm_thick_by_direct_absorption_percent": 21.7}, "ground_state": {"method": "r²SCAN+rVV10", "program": "dft", "energy_above_hull_meV_per_atom": 97, "magnetic_order": "none"}, "notes_on_the_results": {"notes": ["Every transition is moved up by 0.06 eV, which makes the least direct gap 0.95 eV, as in HSE06. The band gap in HSE06 is 0.86 eV, and without phonons nothing is absorbed between the two.", "The transition across r²SCAN+rVV10's least direct gap, at A, is allowed: its Kane energy 2|p|²/m is 2.78 eV, as a mean over polarisations (0.00 across c and 8.3 along c).", "Some polarisation reaches 1 per μm at 0.98 eV, and at 1.62 eV all of them do, a spread of 0.64 eV. By axis, it is first reached at 1.62 eV across c and 0.98 eV along c.", "Up to 8 eV, the mean ε₂, smoothed by 0.1 eV, has peaks of 15 at 2.7 eV and 17 at 4.1 eV.", "Light of 589 nm lies above the direct gap, so the index there is the real part of a complex one, which we haven't tested and which can change fast with the wavelength. The mean index rises by 0.2636 from 656 to 486 nm, for an Abbe number of 12.3, which doesn't count, since the crystal absorbs at or near those wavelengths.", "Sunlight (AM1.5G) offers 52.1 mA/cm² above the band gap of 0.86 eV, of which a film 500 nm thick on a mirror, with no reflection at its front, absorbs 41.3 by direct transitions. With only the radiative loss of a perfect absorber with that gap, a film's efficiency would be 21.7%.", "The onsets share the error of HSE06's gap. In our tests on 27 semiconductors to which it gave under 1 eV, HSE06 missed the measured gap by 0.2 eV on average.", "The remaining notes are on the crystal's structure and ground state.", "Another structure of this formula, one from Alexandria in space group P4/nmm, lies 43 meV per atom below the crystal.", "At its size, the gap in r²SCAN+rVV10 is typically 20 to 40% too narrow, by our tests, and can be under half the real one."]}, "run_times": {"this_property": ["HSE06 single point with band energies (3 atoms, 240 k-points, bands at 3 k-points): 16 s on 16 vCPUs (Intel Xeon).", "r²SCAN+rVV10 single point with independent-particle optics (3 atoms, 525 k-points, 35 bands, k·p interpolation between the k-points): 29 s on 4 vCPUs (Intel Xeon).", "r²SCAN+rVV10 single point with independent-particle optics (3 atoms, 525 k-points, 1 k-point for the optics, 11 empty bands): 18 s on 4 vCPUs (Intel Xeon).", "Together these used 7.4 vCPU-minutes."]}}